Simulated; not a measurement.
{"formula": "Mo5Pt4", "space_group": "I4/mmm", "property": "Bader charges", "method": {"name": "r²SCAN, with Bader's analysis of the density", "program": "our DFT code", "known_error": "In our tests on over 100 crystals, our DFT code's and VASP's mean charges of an element differed by 0.01 e in the median, and by about 0.3 e at most, in perchlorates, where our DFT code's match a calculation with all the electrons."}, "notes": ["Sites are numbered by element in the order of the structure's list, and are given only where an element's atoms differ by 0.05 e or more.", "A Bader charge is not an oxidation state: in a salt it's usually smaller, and in an alloy it also counts how the atoms share the space.", "Our own script averages the atoms' charges, and gives any maximum of the density on a bond between two like atoms of a non-metal or metalloid to those atoms.", "Electrons between the atoms, as in an electride, count as an atom's unless the density has a maximum there.", "The values leave out spin–orbit coupling."], "structure": {"cell": {"a": 8.425, "c": 3.883}, "sites": [["Mo", "2a", 0, 0, 0], ["Mo", "8h", 0.3285, 0.3285, 0], ["Pt", "8i", 0.3268, 0, 0]], "relaxed_in": "r²SCAN", "starting_structure": "a calculated one from the Alexandria database"}, "values": {"mean_charges_e": {"Mo": 0.68, "Pt": -0.85}, "charges_of_unlike_sites_e": {"Mo1": 0.62, "Mo2": 0.69}, "mean_basin_volumes_Å3": {"Mo": 13.6, "Pt": 17.5}}, "ground_state": {"method": "r²SCAN", "program": "our DFT code", "energy_above_hull_meV_per_atom": 101, "magnetic_order": "none"}, "run_times": {"this_property": ["Our DFT code, r²SCAN single point with Bader charges (9 atoms, 648 k-points): 47 s on 4 vCPUs (Intel Xeon)."]}}